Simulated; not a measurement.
{"formula": "SrMg3Ag9", "space_group": "C2/m", "property": "orbital make-up of the electronic states", "method": {"name": "r²SCAN, with Löwdin's projections of the states", "program": "our DFT code", "known_error": "In our tests on 61 crystals, our DFT code and VASP agreed within 0.05 eV on a centre and 1 point on a share nine times in ten, but another choice of orbitals often changes a share by 10 to 60% of itself, and typically moves a centre by 0.1 eV, or by 0.3 for an early metal's d and 0.7 for a metal's p."}, "notes": ["Our DFT code projects the states on free atoms' orbitals, made orthogonal by Löwdin's method, and our own script averages over energy, so counts and shares are approximate.", "A shell's centre is the mean energy of the middle 80% of its filled states, over all its element's atoms, and its marks are the means around their 10% and 90% points. Its count includes its share of the bonds, so a formally empty shell has one too.", "Energies are from the Fermi level, and states are counted down to −12 eV. A shell may have gaps between its marks, so its centre is a mean and needn't be a level. Weight in a distant band can pull a mark far out, and the centre too.", "Densities of states are of both spins, and are converged to about 5%, except beside narrow peaks and in dips. Those at the Fermi level are averaged over about 0.1 eV, so beside a steep edge they take in its tail.", "The empty d shell of Sr is projected on for the shares, and not for the counts.", "The d shell of Sr is wide enough to take in part of the neighbours' states, so its weight at the Fermi level can be too high."], "caution": "Some of these results are doubtful; see the notes after them.", "structure": {"cell": {"a": 5.58, "b": 13.652, "c": 7.228, "beta": 111.85}, "sites": [["Sr", "2a", 0, 0, 0], ["Mg", "2d", 0, 0.5, 0.5], ["Mg", "4e", 0.25, 0.25, 0], ["Ag", "2c", 0, 0, 0.5], ["Ag", "8j", 0.1066, 0.3886, 0.2203], ["Ag", "8j", 0.1703, 0.1761, 0.3522]], "relaxed_in": "r²SCAN", "starting_structure": "a calculated one from the Alexandria database"}, "values": {"filled_shells": {"Ag 4d": {"electrons_per_atom": 9.9, "centre_eV": -4.96, "lower_mark_eV": -6.0, "upper_mark_eV": -4.0}}, "states_at_the_fermi_level_per_eV_per_atom": 0.32, "mean_states_per_eV_per_atom_in_ranges_from_the_fermi_level": {"−1.5 to 0 eV": 0.29, "−0.3 to 0 eV": 0.31, "0 to 0.3 eV": 0.32, "0 to 1.5 eV": 0.36}, "shares_at_the_fermi_level_percent": {"Sr 4d": 14, "Ag 4d": 7, "the rest": 79}, "states_at_the_fermi_level_per_eV_per_atom_of_its_element": {"Sr 4d": 0.57, "Ag 4d": 0.034}}, "ground_state": {"method": "r²SCAN", "program": "our DFT code", "energy_above_hull_meV_per_atom": 63, "magnetic_order": "none"}, "notes_on_the_results": {"notes": ["Within 1.5 eV of the Fermi level the density of states, per eV and atom and averaged over about 0.1 eV, is highest (0.41) at +0.80 eV. Within 1.5 eV of the Fermi level it is lowest (0.26) at −1.05 eV.", "The rest of the states lies in shells that aren't named, such as most elements' outer s, or in no orbital, as between the atoms. At the Fermi level it is so large that the named shells are a poor description. Most metals' empty p shells aren't projected on, so their neighbours' counts and shares take in part of that weight."]}, "run_times": {"this_property": ["Our DFT code, r²SCAN single point with density of states, 2 runs (13 atoms, 384 k-points, 1,960-point k-mesh for the density of states): 2.4 to 2.7 min each on 16 vCPUs (Intel Xeon).", "Of these, the runs added for the analysis of the shells (methods run: r²SCAN) used 43 vCPU-minutes.", "Of these, the runs added for the analysis of the Fermi level (methods run: r²SCAN) used 38 vCPU-minutes.", "A calculation may also rest on runs that weren't added for it."]}}